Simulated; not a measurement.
{"formula": "C8H10O8P2U", "space_group": "P2_1/c", "property": "Bader charges", "method": {"name": "r²SCAN+rVV10, with Bader's analysis of the density", "program": "our DFT code", "known_error": "In our tests on over 100 crystals, our DFT code's and VASP's mean charges of an element differed by 0.01 e in the median, and by about 0.3 e at most, in perchlorates, where our DFT code's match a calculation with all the electrons."}, "notes": ["Sites are numbered by element in the order of the structure's list, and are given only where an element's atoms differ by 0.05 e or more.", "A Bader charge is not an oxidation state: in a salt it's usually smaller, and in an alloy it also counts how the atoms share the space.", "Our own script averages the atoms' charges, and gives any maximum of the density on a bond between two like atoms of a non-metal or metalloid to those atoms.", "The values leave out spin–orbit coupling.", "The remaining notes are on the crystal's structure and ground state.", "The gap in r²SCAN+rVV10 is typically 20 to 30% too narrow, by our tests.", "With spin–orbit coupling a gap in r²SCAN+rVV10 is usually too narrow, so it needn't be nearer the real one than the gap without."], "caution": "The crystal's structure or ground state is in some doubt; see the notes after the results.", "values": {"mean_charges_e": {"U": 3.15, "H": 0.19, "C": -0.21, "P": 3.66, "O": -1.34}, "charges_of_unlike_sites_e": {"H1": 0.67, "H2": 0.07, "H3": 0.1, "H4": 0.07, "H5": 0.05, "C1": -0.71, "C2": -0.04, "C3": -0.03, "C4": -0.04, "O1": -0.95, "O2": -1.48, "O3": -1.48, "O4": -1.46}, "mean_basin_volumes_Å3": {"U": 15.0, "H": 5.3, "C": 10.8, "P": 3.5, "O": 17.6}}, "structure": {"cell": {"a": 10.985, "b": 6.29, "c": 8.98, "beta": 95.02}, "sites": [["U", "2a", 0, 0, 0], ["H", "4e", 0.1569, 0.0524, 0.475], ["H", "4e", 0.3127, 0.1547, 0.8698], ["H", "4e", 0.3453, 0.6615, 0.1669], ["H", "4e", 0.4045, 0.6032, 0.7504], ["H", "4e", 0.4342, 0.1373, 0.5605], ["C", "4e", 0.358, 0.7481, 0.2727], ["C", "4e", 0.3947, 0.0859, 0.9265], ["C", "4e", 0.4301, 0.62, 0.391], ["C", "4e", 0.4638, 0.2037, 0.0341], ["P", "4e", 0.2065, 0.6821, 0.8132], ["O", "4e", 0.0488, 0.23, 0.4746], ["O", "4e", 0.1336, 0.6165, 0.3375], ["O", "4e", 0.1495, 0.5411, 0.6883], ["O", "4e", 0.2247, 0.5489, 0.962]], "relaxed_in": "r²SCAN+rVV10", "starting_structure": "a measured one from the Crystallography Open Database"}, "ground_state": {"method": "r²SCAN+rVV10", "program": "our DFT code", "energy_above_hull_meV_per_atom": 112, "magnetic_order": "none"}, "notes_on_the_results": {"notes": ["The basins leave out 2% of the cell, where the density is under 0.001 electrons per bohr³.", "The remaining notes are on the crystal's structure and ground state.", "Its volume ends 5% smaller than in the measured structure from which it began."]}, "run_times": {"this_property": ["Our DFT code, r²SCAN+rVV10 single point with Bader charges (58 atoms, 72 k-points): 42 s on 16 vCPUs (AMD EPYC)."]}}